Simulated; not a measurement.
{"formula": "Fe6Ga", "space_group": "R-3m", "property": "plasma frequency and Fermi velocity", "method": {"name": "r²SCAN", "program": "The DFT code and BoltzTraP2 26.3.1", "known_error": "In our tests on 28 metals, its plasma frequencies missed the measured ones by 13% in the median and were mostly too high, most of all in the magnets Fe and FeSn, at 1.7 and 2.6 times the measured."}, "notes": ["BoltzTraP2 interpolated the bands from 786 irreducible k-points. The sums over the Fermi surface are at 300 K, without spin–orbit coupling. The plasma frequency is Drude's, unscreened. All electrons are taken to have one mean free path λ, which isn't calculated. Correlations that make electrons heavier are left out.", "These are the figures of the magnetic order that is given, and can change much with that order.", "The remaining notes are on the crystal's structure and ground state.", "r²SCAN puts the magnetic metals Cr, Fe and Co too low in energy beside many of their compounds, so one that has been made can seem unstable, most of all where that element is among its competing phases.", "r²SCAN can give a metal moments that are too large, or that the real one lacks, and can choose the wrong order."], "values": {"plasma_frequency_eV": 5.29, "rms_fermi_velocity_1e5_m_per_s": 5.34, "resistivity_times_mean_free_path_1e-16_ohm_m2": 12.0, "lowest_plasma_frequency_eV": 4.88, "highest_plasma_frequency_eV": 5.48, "resistivity_times_mean_free_path_along_best_axis_1e-16_ohm_m2": 11.8, "resistivity_times_mean_free_path_along_worst_axis_1e-16_ohm_m2": 12.5, "spin_polarisation_of_current_percent": 82}, "structure": {"cell": {"a": 4.074, "c": 17.418}, "sites": [["Fe", "6c", 0, 0, 0.1444], ["Fe", "6c", 0, 0, 0.2828], ["Fe", "6c", 0, 0, 0.4275], ["Ga", "3a", 0, 0, 0]], "relaxed_in": "r²SCAN", "starting_structure": "a calculated one from the Alexandria database"}, "ground_state": {"method": "r²SCAN", "program": "dft", "energy_above_hull_meV_per_atom": 5, "magnetic_order": "ferromagnetic"}, "notes_on_the_results": {"notes": ["The plasma frequency is 5.48 eV in the ab plane and 4.88 along c, with a root mean square of 5.29.", "The resistivity times λ is 11.8 × 10⁻¹⁶ Ω m² in the ab plane and 12.5 along c, with a harmonic mean of 12.0.", "The mean plasma frequency is 5.04 eV for the majority spin and 1.60 eV for the minority spin, which add in squares. In these sums the two spins have 0.17 and 0.28 states per eV and atom, with root-mean-square velocities of 8.37 and 2.04 × 10⁵ m/s. With one relaxation time, the current's spin polarisation is 82%, in favour of the majority spin."]}, "run_times": {"this_property": ["r²SCAN single point with band energies, 6 runs (7 atoms, 1,323 k-points, spin-polarised): from 13 s (bands at 264 k-points) to 20 s (bands at 393 k-points) on 16 vCPUs (AMD EPYC), summing to 97 s.", "BoltzTraP2, band interpolation and Boltzmann transport, 3 runs (7 atoms, 10 bands): from 22 s (264 irreducible k-points) to 29 s (133 irreducible k-points) on 4 vCPUs (AMD EPYC), summing to 79 s.", "Together these used 31 vCPU-minutes."]}}